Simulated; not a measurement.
{"reaction": "AlMe3(NMe3) → AlMe3 + NMe3", "what": "Loss of NMe3 from trimethyl(trimethylamine)aluminium as a neutral molecule, in the gas", "ligands": {"Me": "methyl", "NMe3": "trimethylamine"}, "about": "Each species is calculated as one uncharged molecule in vacuum, in its lowest form found, whatever its form in a real solid, liquid or vapour. Molecules are chosen to fill series, and some have never been made.", "series": ["Loss of NMe3 from MMe3(NMe3) as a neutral molecule, in the gas", "Loss of L from AlMe3L as a neutral molecule, in the gas", "Loss of NMe3 from Al(NMe3)Z3 as a neutral molecule, in the gas"], "method": {"program": "The DFT code, in Gaussian basis sets, with all electrons and scalar relativity (X2C).", "structures": "Shapes, conformers and spins were searched with the learned potential OrbMol-v2. The lowest few of each spin were then relaxed in PBE0-D3(BJ), which also gave the harmonic vibrations. That used x2c-TZVPPall on C and H, and the energies' basis on other atoms.", "energies": "Single points on those structures, each with a search for lower electronic states, in x2c-TZVPPall (quadruple zeta from K on) with added diffuse functions, and with no counterpoise correction. Open shells are unrestricted, and so is a singlet where that lowers it. Each species has the spin that is lowest in ωB97M-V, which is the main method. ωB97M(2) is a double hybrid.", "CCSD(T)": "On restricted Hartree–Fock orbitals, in x2c-TZVPPall, plus MP2's change on going to x2c-QZVPPall with added diffuse functions. Hf to Hg instead have cc-pwCVTZ-PP and cc-pwCVQZ-PP, with core potentials. The valence is correlated, with any shells just under it, and the rest is frozen. It isn't extrapolated to a complete basis.", "thermal_terms": "An ideal gas at 1 bar, of rigid rotors with PBE0-D3(BJ)'s unscaled harmonic vibrations. The entropy of modes under about 100 cm⁻¹ is damped by Grimme's formula. Only one conformer counts, so entropies and free energies of floppy molecules are rough. All the methods share these terms, and the spin–orbit shift.", "charges_and_bond_orders": "Intrinsic charges and spin populations come from the DFT code's own form of intrinsic atomic orbitals, and bond orders are Wiberg–Mayer indices in similar orbitals.", "spin_orbit_coupling": "Only degenerate radicals' first-order lowering is counted, from their PBE0 orbitals, or for a free atom from the DFT code's built-in PBE atom."}, "check_against_measurements": "On 25 measured binding enthalpies of neutral ligands (mostly CO on transition metals, and amines and ethers on group 13), ωB97M-V is off by a mean of 13 kJ/mol (12%), and misses the marks that were set beforehand. Its changes between like molecules are 52% off, and 23 of the 27 clear ones have the right sign. The other methods' mean errors are PBE0-D3(BJ) 14% (a miss), r²SCAN-D4 17% (a miss), ωB97M(2) 27% (a miss), CCSD(T) 9.9% on 18. CCSD(T)'s leaves out 2 cases with a free Cu atom or opposed spins, withheld by a rule made after this check showed that such values can be far off.", "check_of_the_search": "Of 139 random reactions that were searched again, with 2.5 times the effort and other random starts, 0 of 263 species and 2 of 32 saddles came out over 4 kJ/mol lower. The largest fall in a barrier was 41 kJ/mol (13%). The reaction enthalpies moved by a mean of 0.1 kJ/mol (0.04%). That leaves out 1 whose repeat hadn't ended.", "products_less_reactants": {"enthalpy_at_298_K_kJ_per_mol": {"ωB97M-V": 116.6, "PBE0-D3(BJ)": 112.6, "r²SCAN-D4": 115.1, "ωB97M(2)": 116.8, "CCSD(T)": 120.6}, "agreement": "The 5 values agree on its sign. They span 8 kJ/mol, or 7% of ωB97M-V's.", "its_parts_kJ_per_mol": {"ωB97M-V electronic energy": 125.8, "spin–orbit shift": 0.0, "PBE0-D3(BJ) zero-point energy": -11.6, "heating to 298 K": 2.4}, "PBE0-D3(BJ)_entropy_at_298_K_J_per_mol_K": 179, "ωB97M-V_Gibbs_energy_at_1_bar_kJ_per_mol": {"298 K": 63, "500 K": 29, "700 K": -4}, "D3(BJ)_dispersion's_part_of_PBE0's_value_kJ_per_mol": 23.4}, "the_broken_bond_in_PBE0-D3(BJ)": {"ligand": "NMe3", "distances_Å": {"Al–N": 2.093}, "bond_order": 0.38, "relaxed_force_constant_N_per_m": 97, "ligand's_intrinsic_charge_e": 0.26, "ligand's_Bader_charge_e": 0.01, "electronic_energy_to_part_the_unrelaxed_fragments_kJ_per_mol": 152, "their_relaxation_afterwards_kJ_per_mol": {"the rest": -26, "the ligand": -4}}, "ceilings_on_the_rate": {"method": "A rough ceiling, as no path was searched: the equilibrium constant, times the rate at which the two products would rejoin if every collision of hard spheres 5 Å across did so, and at most kT/h. A barrier to rejoining, a change of spin or the need to line up makes the real rate lower, perhaps by powers of ten. It's the forward rate alone, in the high-pressure limit, so a small molecule at a reactor's pressure can be far slower, and a surface far faster. The rates aren't checked against measurements, and an error of 10 kJ/mol changes one 8-fold at 300 °C. The methods share their entropies, whose error can be tenfold too, and isn't in the spread.", "200 °C": {"log10_of_the_rate_per_s": {"ωB97M-V": 6.2, "PBE0-D3(BJ)": 6.6, "r²SCAN-D4": 6.3, "ωB97M(2)": 6.1, "CCSD(T)": 5.7}, "spread_across_methods_in_powers_of_ten": 0.9, "in_ωB97M-V": {"set_by": "the products' parting", "ΔH_kJ_per_mol": 114, "log10_of_the_prefactor_of_exp(−ΔH/RT)_per_s": 18.8}}, "300 °C": {"log10_of_the_rate_per_s": {"ωB97M-V": 8.3, "PBE0-D3(BJ)": 8.6, "r²SCAN-D4": 8.4, "ωB97M(2)": 8.3, "CCSD(T)": 7.9}, "spread_across_methods_in_powers_of_ten": 0.7, "in_ωB97M-V": {"set_by": "the products' parting", "ΔH_kJ_per_mol": 113, "log10_of_the_prefactor_of_exp(−ΔH/RT)_per_s": 18.6}}, "400 °C": {"log10_of_the_rate_per_s": {"ωB97M-V": 9.7, "PBE0-D3(BJ)": 10.0, "r²SCAN-D4": 9.8, "ωB97M(2)": 9.7, "CCSD(T)": 9.4}, "spread_across_methods_in_powers_of_ten": 0.6, "in_ωB97M-V": {"set_by": "the products' parting", "ΔH_kJ_per_mol": 111, "log10_of_the_prefactor_of_exp(−ΔH/RT)_per_s": 18.4}}}, "species": [{"species": "AlMe3(NMe3)", "name": "trimethyl(trimethylamine)aluminium", "formula": "C6H18AlN", "spin": "singlet", "starts_relaxed": {"by the learned potential": 40, "by DFT, until clearly higher": 1}, "in_PBE0-D3(BJ)": {"bonds_to_the_centre": [{"ligand": "Me", "count": 3, "distances_Å": {"Al–C": 1.983}, "bond_order": 0.78, "relaxed_force_constant_N_per_m": 205, "ligand's_intrinsic_charge_e": -0.43}, {"ligand": "NMe3", "count": 1, "distances_Å": {"Al–N": 2.093}, "bond_order": 0.38, "relaxed_force_constant_N_per_m": 97, "ligand's_intrinsic_charge_e": 0.26}], "angles_degrees": {"C–Al–C": [116], "C–Al–N": [102]}, "centre's_charge_e": {"intrinsic": 1.04, "Bader": 2.35}, "dipole_moment_D": 4.72, "highest_filled_level_eV": -6.75, "orbital_gap_eV": 6.33, "zero_point_energy_kJ_per_mol": 604.8, "entropy_at_298_K_J_per_mol_K": 464, "strongest_harmonic_infrared_bands_[cm⁻¹,km/mol]": [[703, 173], [728, 222], [1214, 124], [3031, 119], [3088, 92]], "atoms_Å": "Al 0.000 0.000 0.000; C 0.506 -1.879 -0.383; H -0.304 -2.540 -0.054; H 0.651 -2.084 -1.448; H 1.403 -2.224 0.142; C -1.258 0.828 -1.291; H -1.527 1.859 -1.040; H -2.194 0.260 -1.288; H -0.910 0.824 -2.330; C -0.319 0.431 1.910; H -0.290 1.500 2.146; H -1.323 0.091 2.188; H 0.372 -0.073 2.593; C 2.297 0.618 -1.701; N 1.781 1.028 -0.392; C 1.517 2.470 -0.395; C 2.762 0.708 0.648; H 1.547 0.819 -2.465; H 2.506 -0.450 -1.689; H 3.214 1.167 -1.942; H 2.443 3.030 -0.568; H 0.800 2.704 -1.179; H 1.094 2.762 0.565; H 2.924 -0.369 0.674; H 3.714 1.211 0.446; H 2.381 1.028 1.615"}}, {"species": "AlMe3", "name": "trimethylaluminium (TMA)", "formula": "C3H9Al", "spin": "singlet", "starts_relaxed": {"by the learned potential": 16, "by DFT, until clearly higher": 1}, "in_PBE0-D3(BJ)": {"bonds_to_the_centre": [{"ligand": "Me", "count": 3, "distances_Å": {"Al–C": 1.957}, "bond_order": 0.82, "relaxed_force_constant_N_per_m": 226, "ligand's_intrinsic_charge_e": -0.39}], "angles_degrees": {"C–Al–C": [119, 120, 121]}, "centre's_charge_e": {"intrinsic": 1.19, "Bader": 2.3}, "dipole_moment_D": 0.01, "highest_filled_level_eV": -7.54, "orbital_gap_eV": 7.11, "zero_point_energy_kJ_per_mol": 277.2, "entropy_at_298_K_J_per_mol_K": 356, "strongest_harmonic_infrared_bands_[cm⁻¹,km/mol]": [[710, 88], [755, 318], [1215, 91], [3097, 34], [3124, 45]], "atoms_Å": "Al 0.000 0.000 0.000; C -1.890 -0.506 -0.038; H -2.042 -1.444 0.507; H -2.235 -0.693 -1.060; H -2.550 0.240 0.410; C 0.627 1.535 1.042; H -0.177 2.063 1.559; H 1.144 2.259 0.404; H 1.358 1.224 1.796; C 1.309 -1.064 -0.994; H 1.976 -1.596 -0.306; H 0.851 -1.812 -1.645; H 1.955 -0.432 -1.612"}}, {"species": "NMe3", "name": "trimethylamine", "formula": "C3H9N", "smiles": "CN(C)C", "spin": "singlet"}], "run_times": ["search over shapes, conformers and spins, with the learned potential OrbMol-v2, 3 runs (13 to 26 atoms): 18 to 120 s each on 4 vCPUs (AMD EPYC, Intel Xeon).", "PBE0-D3(BJ) relaxations and vibrations, in the DFT code (26 atoms): 141 s on 8 vCPUs (AMD EPYC).", "single points in four functionals, with PBE0's charges and bond orders, in the DFT code (26 atoms): 111 s on 8 vCPUs (AMD EPYC).", "PBE0-D3(BJ) relaxations and vibrations, in the DFT code, 2 runs (13 atoms): 19 to 23 s each on 4 vCPUs (AMD EPYC).", "single points in four functionals, with PBE0's charges and bond orders, in the DFT code, 2 runs (13 atoms): 40 to 45 s each on 4 vCPUs (AMD EPYC).", "CCSD(T) in a triple-zeta basis, and MP2 in a quadruple-zeta one, in the DFT code (26 atoms): 407 s on 32 vCPUs (AMD EPYC).", "CCSD(T) in a triple-zeta basis, and MP2 in a quadruple-zeta one, in the DFT code (13 atoms): 12 s on 16 vCPUs (AMD EPYC).", "CCSD(T) in a triple-zeta basis, and MP2 in a quadruple-zeta one, in the DFT code (13 atoms): 22 s on 8 vCPUs (AMD EPYC).", "PBE0-D3(BJ) single points of the two unrelaxed fragments, in the DFT code (13 atoms): 8 s on 8 vCPUs (AMD EPYC)."]}